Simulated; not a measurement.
{"formula": "NaMnGeF5", "space_group": "C2/c", "property": "orbital make-up of the electronic states", "method": {"name": "r²SCAN+U (U = 1.7 eV on Mn), with Löwdin's projections of the states", "program": "our DFT code", "known_error": "In our tests on eleven compounds of Cr to Ni, VASP's U, which acts on other orbitals than our DFT code's, gave the d states 1 to 9 points more of the valence edge, in one made the lowest empty state another band's, and moved the d states' centre up by up to 0.4 eV and the anion's p down by up to 0.6 in the five where those were compared, while another choice of orbitals often changes a share by 10 to 60% of itself."}, "notes": ["Our DFT code projects the states on free atoms' orbitals, made orthogonal by Löwdin's method, and our own script averages over energy, so counts and shares are approximate.", "A shell's centre is the mean energy of the middle 80% of its filled states, over all its element's atoms, and its marks are the means around their 10% and 90% points. Its count includes its share of the bonds, so a formally empty shell has one too.", "What a shell has below the lowest energy that is counted, as in the 2s bands of N, O and F, is left out, so its count can be short.", "Energies are from the valence-band top, and states are counted down to −12 eV, or −17 for Ge 4s. A shell may have gaps between its marks, so its centre is a mean and needn't be a level. Weight in a distant band can pull a mark far out, and the centre too.", "The U lowers the filled states of the shell that it acts on and raises the empty ones, so these figures depend on its size.", "The shares of the highest filled and the lowest empty state are means over any states that are degenerate with them. Those within 0.3 eV can differ, since a flatter band nearby can outweigh that state.", "The rest of the states lies in shells that aren't named, such as most elements' outer s, or in no orbital, as between the atoms. Most metals' empty p shells aren't projected on, so their neighbours' counts and shares take in part of that weight.", "The remaining notes are on the crystal's structure and ground state.", "In our tests on five chlorides and bromides, the gap in r²SCAN with a U was up to 1.5 eV too narrow. We have tested no fluoride, whose gap may be several eV too narrow.", "r²SCAN+U can choose the wrong magnetic order, or give one to a crystal that really has none."], "structure": {"cell": {"a": 7.931, "b": 8.619, "c": 7.951, "beta": 115.96}, "sites": [["Na", "4e", 0, 0.0568, 0.25], ["Mn", "4c", 0.25, 0.25, 0], ["Ge", "4e", 0, 0.4567, 0.25], ["F", "4e", 0, 0.7917, 0.25], ["F", "8f", 0.0768, 0.2912, 0.1415], ["F", "8f", 0.2217, 0.0045, 0.0309]], "relaxed_in": "r²SCAN+U (U = 1.7 eV on Mn)", "starting_structure": "a calculated one from the Alexandria database"}, "values": {"filled_shells": {"Mn 3d": {"electrons_per_atom": 5.1, "centre_eV": -1.73, "lower_mark_eV": -4.7, "upper_mark_eV": -0.1}, "Ge 4s": {"electrons_per_atom": 1.7, "centre_eV": -4.27, "lower_mark_eV": -8.5, "upper_mark_eV": -0.1}, "Ge 4p": {"electrons_per_atom": 0.9, "centre_eV": -4.53, "lower_mark_eV": -5.9, "upper_mark_eV": -0.4}, "F 2p": {"electrons_per_atom": 5.7, "centre_eV": -4.13, "lower_mark_eV": -6.0, "upper_mark_eV": -2.3}}, "shares_within_0.3_eV_of_the_valence_band_top_percent": {"Mn 3d": 45, "F 2p": 35, "Ge 4s": 14, "Ge 4p": 4, "the rest": 2}, "shares_within_0.3_eV_of_the_conduction_band_bottom_percent": {"Ge 4p": 75, "F 2p": 15, "Mn 3d": 1, "the rest": 8}, "shares_of_the_highest_filled_state_percent": {"Mn 3d": 39, "F 2p": 38, "Ge 4s": 17, "Ge 4p": 5, "the rest": 2}, "shares_of_the_lowest_empty_state_percent": {"Ge 4p": 74, "F 2p": 14, "Mn 3d": 2, "the rest": 9}}, "ground_state": {"method": "r²SCAN+U", "program": "our DFT code", "energy_above_hull_meV_per_atom": 172, "magnetic_order": "antiferromagnetic"}, "run_times": {"this_property": ["Our DFT code, r²SCAN+U single point with density of states (16 atoms, 100 k-points, 800-point k-mesh for the density of states, spin-polarised): 2.2 min on 16 vCPUs (Intel Xeon)."]}}